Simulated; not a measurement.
{"formula": "BaPaZnP3", "space_group": "P2_1/m", "property": "spin–orbit splittings at the band edges", "method": {"name": "r²SCAN with spin–orbit coupling", "program": "dft", "known_error": "In our tests on 11 semiconductors with no atom heavier than tellurium, r²SCAN's split-off energies were typically 5% under the measured ones (in Carrier and Wei, arXiv:cond-mat/0403409), while its gaps are usually too narrow, and its spin splittings have had only one test against measurement (Sakano et al., arXiv:1205.3005)."}, "notes": ["The bands, and so the gap, were made self-consistent with spin–orbit coupling, with no atom moved.", "The crystal has an inversion, which with time reversal keeps every level twofold, so no band's spins are split.", "Coordinates of k are in the reciprocal axes of the conventional cell.", "The remaining notes are on the crystal's structure and ground state.", "Few compounds of Pa have been made, so a missing competing phase is likelier than usual."], "caution": "The crystal's structure or ground state is in some doubt; see the notes after the results.", "values": {"r²SCAN_gap_without_the_coupling_eV": 1.03, "r²SCAN_gap_with_the_coupling_eV": 1.01, "valence_top_at": "zone-boundary point k = (0.5, 0, 0)", "conduction_bottom_at": "Γ", "valence_spin_splitting_meV": 0, "valence_spin_splitting_coefficient_α_eV_Å": 0, "conduction_spin_splitting_meV": 0, "conduction_spin_splitting_coefficient_α_eV_Å": 0}, "structure": {"cell": {"a": 8.622, "b": 4.094, "c": 9.109, "beta": 105.5}, "sites": [["Ba", "2e", 0.1992, 0.25, 0.242], ["Pa", "2e", 0.6766, 0.25, 0.1583], ["Zn", "2e", 0.0856, 0.25, 0.5975], ["P", "2e", 0.1183, 0.25, 0.8653], ["P", "2e", 0.5398, 0.25, 0.8465], ["P", "2e", 0.793, 0.25, 0.4713]], "relaxed_in": "r²SCAN+rVV10", "starting_structure": "a calculated one from the Alexandria database"}, "ground_state": {"method": "r²SCAN+rVV10", "program": "dft", "energy_above_hull_meV_per_atom": 29, "magnetic_order": "none"}, "notes_on_the_results": {"notes": ["Without the coupling, neither edge is a threefold level that lies clear of the other bands, so no split-off energy is given.", "The remaining notes are on the crystal's structure and ground state.", "At its size, the gap in r²SCAN+rVV10 is typically 20 to 40% too narrow, by our tests, and can be under half the real one."]}, "run_times": {"this_property": ["r²SCAN single point, 2 runs (12 atoms): 17 s (36 k-points) and 32 s (120 k-points) on 4 vCPUs (Intel Xeon).", "r²SCAN single point with band energies (12 atoms, 36 k-points, bands at 86 k-points): 10 s on 16 vCPUs (Intel Xeon).", "r²SCAN single point with band energies (12 atoms, 36 k-points, bands at 26 k-points): 23 s on 4 vCPUs (Intel Xeon).", "r²SCAN+SOC single point with band energies (12 atoms, 36 k-points, with a search for the band edges over many further k-points): 13 s on 16 vCPUs (AMD EPYC).", "Together these used 11 vCPU-minutes."]}}